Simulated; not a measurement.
{"formula": "LaAlO3", "space_group": "R-3c", "property": "a dopant's or impurity's charge states, levels and formation energy", "of": {"defect": "Ga on La's site"}, "series": ["Guests on La's site in LaAlO3 (R-3c)", "Ga on La's site in different crystals"], "results": {"r²SCAN": {"method": {"name": "r²SCAN supercell at one k-point, searched from several starting structures in PBEsol, corrected for its size, and set against HSE06's band edges", "program": "VASP 6.6.1 for the supercells and the alignment of the band edges, and our DFT code for the host's permittivities, gap in HSE06 and competing phases, with our own scripts for the search, the relaxations and the size correction", "known_error": "As it's run here, against 16 measured levels of s and p elements on a site (12 in Si or Ge), this method was 0.09 eV off on average, or 7% of the gap (34% at worst), where guessing mid-gap is 31% off. That passed our mark. It gave no value for 2 more. The tests of the method as it's run here weren't blind: the calculation, and our rules for which values count, were refined after results on those cases had been seen, though nothing was fitted to them. Localised holes have come out as much as 0.8 eV too deep, which for Zn in Ga₂O₃ was 108% of the measured depth. Formation energies were checked only for 8 interstitial 3d metals in Si, and were 0.43 eV (16%) from measured ones on average, and mostly too low.", "formation_energies": "They are VASP's, all lowered by 0.14 eV, which is our DFT code's difference from it on single points at a charge of 0, each with its own elements. That is because VASP's PAW files here are lighter."}, "values": {"host_band_gap_in_HSE06_eV": 5.32, "stable_charges": [2, 1, 0, -2], "transition_levels": [{"charges": "+2/+1", "above_valence_band_eV": null, "below_conduction_band_eV": null}, {"charges": "+1/0", "rests_on": "the carrier's orbital in the distorted cell without it, which avoids self-interaction", "above_valence_band_eV": 0.56, "below_conduction_band_eV": 4.75, "kind": "hole localised at the defect"}, {"charges": "0/-2", "above_valence_band_eV": 3.25, "below_conduction_band_eV": 2.07}], "formation_energy_with_fermi_level_at_valence_band_top_eV": {"+2": 1.61, "+1": 1.93, "0": 2.5, "-1": 5.98, "-2": 9.0}, "formation_energy_with_fermi_level_in_mid_gap_eV": 2.5, "growth_for_these_energies": {"favours_the_defect": "most", "chemical_potentials_from_elements_at_0_K_eV": {"Ga": -0.17, "La": -4.74}, "in_equilibrium_with": ["solid Ga₂O₃ from the Materials Project", "solid Al₂O₃ from the Materials Project"]}, "unpaired_electrons": {"+2": 0, "+1": 1, "0": 0, "-2": 0}, "capture_of_a_carrier": {"charge_before": -2, "captures": "hole", "zero_phonon_line_eV": 3.02, "relaxation_energy_eV": 1.48, "mean_phonon_energy_meV": null, "huang_rhys_factor": null, "classical_barrier_to_nonradiative_capture_eV": null, "emission_peak_if_radiative_eV": 1.55, "emission_width_at_300_K_eV": null}, "further_charges_may_be_stable": true}, "bader_charges": {"method": "Bader's partition of r²SCAN's density in our DFT code, on VASP's structures and spins, in units of e. They are usually much smaller than formal charges.", "by_the_cell's_charge": {"+2": {"guest": 1.95, "atom_that_it_replaces": 2.15, "nearest_neighbours": [{"element": "O", "count": 6, "mean_charge": -1.4, "in_the_perfect_crystal": -1.58}]}, "0": {"guest": 1.89, "atom_that_it_replaces": 2.15, "nearest_neighbours": [{"element": "O", "count": 4, "mean_charge": -1.51, "in_the_perfect_crystal": -1.58}]}, "−2": {"guest": 0.76, "atom_that_it_replaces": 2.15, "nearest_neighbours": [{"element": "O", "count": 12, "mean_charge": -1.59, "in_the_perfect_crystal": -1.58}]}}}, "second_code": {"method": "Our DFT code repeated the stable states in r²SCAN as single points on VASP's structures and spins, with its own PAW files and its own energies of the elements. It then searched each for a lower electronic state, with the spin free and the atoms held. The structures, the band edges, any change in a larger supercell and any hydrogen-like estimate are taken from the first calculation, so those aren't checked. For a localised carrier only the closed shell at its structure was repeated, since its energy is taken from that.", "levels_above_valence_band": {"(+1/0)": {"VASP_eV": 0.56, "dft_eV": 0.56, "difference_as_percent_of_the_gap": -0.1}, "(0/−2)": {"VASP_eV": 3.25, "dft_eV": 3.3, "difference_as_percent_of_the_gap": 0.9}}, "formation_energy_from_the_elements_in_mid_gap": {"VASP_eV": 7.2, "dft_eV": 7.06, "difference_as_percent": -1.9}, "search_by_charge": {"+2": "It found no state more than 0.05 eV lower.", "0": "It found no state more than 0.05 eV lower.", "−2": "It found no state more than 0.05 eV lower."}}, "g0w0": {"method": "Our DFT code ran G₀W₀ from r²SCAN, without spin–orbit coupling, on the host's own cell, with a k-mesh of 3×3×3, and on the defect's closed shells, with the supercell's 80 sites and one k-point. A closed shell's quasiparticle gives the level with the atoms held, and our own code corrects that for the cell's size, taking its charge as a point. VASP's energy of the relaxation that follows is added where an electron leaves, and subtracted where one arrives. A level that takes several electrons at once is the mean of its steps. These levels weren't converged in the cell's size or checked against measurements, and a d or f level can depend strongly on the functional from which G₀W₀ starts.", "host's_gap_eV": 5.89, "levels": {"(0/−2)": {"r²SCAN's_level_as_percent_of_HSE06's_gap": 61, "G₀W₀'s_level_above_its_valence_band_eV": 3.39, "as_percent_of_its_gap": 58, "steps": [{"from_charge": 0, "to_charge": -1, "G₀W₀'s_level_with_the_atoms_held_eV": 5.68, "r²SCAN's_relaxation_energy_eV": 1.91}, {"from_charge": -2, "to_charge": -1, "G₀W₀'s_level_with_the_atoms_held_eV": 1.52, "r²SCAN's_relaxation_energy_eV": 1.48}]}}}}, "HSE06": {"method": {"name": "HSE06 supercell at one k-point, with the atoms relaxed from where r²SCAN left them after a search in PBEsol, and corrected for its size", "program": "Our DFT code, after the semilocal runs in VASP 6.6.1, with our own scripts for the search, the relaxations and the size correction", "known_error": "As it's run here, against 18 measured levels of s and p elements on a site (13 in Si or Ge), this method was 0.08 eV off on average, or 9% of the gap (36% at worst), and mostly too high, where guessing mid-gap is 32% off. That passed our mark. The tests of the method as it's run here weren't blind: the calculation, and our rules for which values count, were refined after results on those cases had been seen, though nothing was fitted to them. It usually binds a localised hole less deeply than the study in r²SCAN does."}, "values": {"host_band_gap_eV": 5.48, "stable_charges": [2, 0, -2], "transition_levels": [{"charges": "+2/0", "above_valence_band_eV": 0.49, "below_conduction_band_eV": 4.98}, {"charges": "0/-2", "above_valence_band_eV": 3.36, "below_conduction_band_eV": 2.12}], "further_charges_may_be_stable": true}}, "DD-RSH-CAM": {"method": {"name": "DD-RSH-CAM supercell at one k-point, with the atoms relaxed from where r²SCAN left them after a search in PBEsol, and corrected for its size", "program": "Our DFT code, after the semilocal runs in VASP 6.6.1, with our own scripts for the search, the relaxations and the size correction", "known_error": "As it's run here, against 16 measured levels of s and p elements on a site (13 in Si or Ge), this method was 0.10 eV off on average, or 10% of the gap (42% at worst), and mostly too high, where guessing mid-gap is 31% off. That passed our mark. It gave no value for 2 more. The tests of the method as it's run here weren't blind: the calculation, and our rules for which values count, were refined after results on those cases had been seen, though nothing was fitted to them. Localised holes have come out over 1 eV too deep, which for Li in MgO is over 150% of the measured depth."}, "values": {"host_band_gap_eV": 6.42, "stable_charges": [2, 0, -2], "transition_levels": [{"charges": "+2/0", "above_valence_band_eV": 1.26, "below_conduction_band_eV": 5.16}, {"charges": "0/-2", "above_valence_band_eV": 4.15, "below_conduction_band_eV": 2.27}], "further_charges_may_be_stable": true}}}, "formation_energy_from_the_elements_in_mid_gap": {"about": "The guest comes from its element at 0 K, and any atom that it replaces returns to its own, so no compound limits their chemical potentials. The Fermi level is in the middle of HSE06's gap, and each method has its own lowest charge there. The elements have r²SCAN's structures and magnetic orders in each method, but for weak moments and moves worth under 0.05 eV, and any change that r²SCAN found in a larger supercell is added in each. Unless it's noted otherwise, the r²SCAN and rev-vdW-DF2 values are VASP's, shifted by our DFT code's difference from it on single points in r²SCAN. The HSE06 value comes from the same code and supercells as its levels, with no dispersion forces. The rev-vdW-DF2 value comes from single points in VASP on r²SCAN's structures and spins, at each charge within 0.5 eV of the lowest in r²SCAN. HSE06's and rev-vdW-DF2's formation energies haven't been checked against measurements. HSE06's value rests on elemental La, and a hybrid is poorly suited to a metal with partly filled d bands.", "r²SCAN": {"program": "VASP, shifted towards our DFT code", "charge": 0, "energy_eV": 7.06}, "HSE06": {"program": "our DFT code", "charge": 0, "energy_eV": 6.78, "by_charge_with_fermi_level_at_valence_band_top_eV": {"+2": 5.79, "0": 6.78, "−2": 13.5}}, "rev-vdW-DF2": {"program": "VASP, shifted towards our DFT code", "charge": 0, "energy_eV": 6.78}, "agreement": {"on_the_sign": "they agree", "spread_eV": 0.28, "spread_as_percent_of_the_mean_size": 4}}, "explaining_quantities": {"about": "These are for the first supercell, and the charges that came out stable, except those whose energy is only an estimate. Each functional relaxes from the last one's structure, and stops once it's predicted to gain under 8 meV more (16 in r²SCAN, after its first step), so distances may be a few hundredths of an Å off its own minimum, or still the last one's. One k-point can split bonds that should be equal, by as much as 6% for a soft centre in a narrow gap, and so a splitting of that size doesn't show a real distortion. A guest's move off its site may be false too. Orbitals are Kohn–Sham ones at the supercell's one k-point, which misses the band edges, and count from that functional's own valence-band top with no correction for the cell's charge, so they aren't transition levels. The nearest atoms needn't all be bonded.", "host_band_edges_on_r²SCAN's_structure_with_the_mean_potentials_aligned": {"r²SCAN": {"valence_band_top_eV": 0.0, "conduction_band_bottom_eV": 4.39}, "HSE06": {"valence_band_top_eV": -0.78, "conduction_band_bottom_eV": 4.54}}, "host_static_permittivity_in_r²SCAN_principal_values": [26.1, 26.1, 29.2], "r²SCAN": {"moments_and_shares": "within VASP's atomic spheres", "nearest_atoms_of_the_replaced_atom_Å": {"O": [2.52, 2.52, 2.52, 2.68, 2.68, 2.68, 2.68, 2.68, 2.68, 2.84, 2.85, 2.85]}, "by_charge": {"+2": {"nearest_atoms_Å": {"O": [2.04, 2.05, 2.07, 2.07, 2.07, 2.2, 2.85, 3.02, 3.05], "Al": [2.73, 2.75, 3.27]}, "guest_off_its_site_Å": 0.72, "largest_move_of_a_host_atom_Å": 1.41, "the_cell's_moment_μB": 0, "highest_filled_orbital": {"eV": -0.14, "percent_on_the_guest": 0}, "lowest_empty_orbital": {"eV": 3.37, "percent_on_the_guest": 6}}, "+1": {"nearest_atoms_Å": {"O": [1.95, 1.96, 1.96, 1.96, 2.59, 2.59, 3.19, 3.19], "Al": [2.77, 2.77, 3.2, 3.2]}, "guest_off_its_site_Å": 0.76, "largest_move_of_a_host_atom_Å": 0.56, "percent_of_the_trapped_carrier_on_the_guest": 0}, "0": {"nearest_atoms_Å": {"O": [1.96, 1.97, 1.97, 1.97, 2.57, 2.61, 3.19, 3.2, 3.2], "Al": [2.78, 2.79, 3.19]}, "guest_off_its_site_Å": 0.74, "largest_move_of_a_host_atom_Å": 0.55, "the_cell's_moment_μB": 0, "highest_filled_orbital": {"eV": -0.08, "percent_on_the_guest": 0}, "lowest_empty_orbital": {"eV": 3.91, "percent_on_the_guest": 49}}, "-2": {"nearest_atoms_Å": {"O": [2.65, 2.65, 2.66, 2.76, 2.76, 2.77, 2.77, 2.77, 2.78, 2.88, 2.89, 2.89]}, "guest_off_its_site_Å": 0.01, "largest_move_of_a_host_atom_Å": 0.14, "the_cell's_moment_μB": 0, "highest_filled_orbital": {"eV": 1.27, "percent_on_the_guest": 50}, "lowest_empty_orbital": {"eV": 4.84, "percent_on_the_guest": 1}}}}, "HSE06": {"moments_and_shares": "Hirshfeld's and Voronoi's, in our DFT code", "nearest_atoms_of_the_replaced_atom_Å": {"O": [2.49, 2.49, 2.5, 2.68, 2.68, 2.69, 2.69, 2.69, 2.69, 2.86, 2.88, 2.88]}, "by_charge": {"+2": {"nearest_atoms_Å": {"O": [2.02, 2.05, 2.06, 2.07, 2.23, 2.83, 3.03, 3.07], "Al": [2.73, 2.75, 3.27]}, "guest_off_its_site_Å": 0.73, "largest_move_of_a_host_atom_Å": 1.42, "the_cell's_moment_μB": 0, "highest_filled_orbital": {"eV": -0.15, "percent_on_the_guest": 0}, "lowest_empty_orbital": {"eV": 5.13, "percent_on_the_guest": 10}}, "0": {"nearest_atoms_Å": {"O": [1.93, 1.94, 1.94, 1.95, 2.6, 2.61, 3.21, 3.22], "Al": [2.77, 2.77, 3.2, 3.2]}, "guest_off_its_site_Å": 0.76, "largest_move_of_a_host_atom_Å": 0.56, "the_cell's_moment_μB": 0, "highest_filled_orbital": {"eV": -0.09, "percent_on_the_guest": 0}, "lowest_empty_orbital": {"eV": 5.39, "percent_on_the_guest": 41}}, "-2": {"nearest_atoms_Å": {"O": [2.64, 2.64, 2.64, 2.76, 2.77, 2.77, 2.78, 2.79, 2.8, 2.9, 2.9, 2.92]}, "guest_off_its_site_Å": 0.02, "largest_move_of_a_host_atom_Å": 0.15, "the_cell's_moment_μB": 0, "highest_filled_orbital": {"eV": 1.6, "percent_on_the_guest": 47}, "lowest_empty_orbital": {"eV": 6.05, "percent_on_the_guest": 1}}}}, "DD-RSH-CAM": {"moments_and_shares": "Hirshfeld's and Voronoi's, in our DFT code", "nearest_atoms_of_the_replaced_atom_Å": {"O": [2.5, 2.51, 2.51, 2.68, 2.68, 2.68, 2.69, 2.69, 2.69, 2.86, 2.86, 2.87]}, "by_charge": {"+2": {"nearest_atoms_Å": {"O": [2.0, 2.02, 2.04, 2.04, 2.07, 2.2, 2.82, 3.03, 3.08], "Al": [2.72, 2.74, 3.25]}, "guest_off_its_site_Å": 0.74, "largest_move_of_a_host_atom_Å": 1.45, "the_cell's_moment_μB": 0, "highest_filled_orbital": {"eV": -0.16, "percent_on_the_guest": 0}, "lowest_empty_orbital": {"eV": 6.45, "percent_on_the_guest": 11}}, "0": {"nearest_atoms_Å": {"O": [1.92, 1.92, 1.93, 1.94, 2.6, 2.61, 3.22, 3.24], "Al": [2.76, 2.76, 3.2, 3.2]}, "guest_off_its_site_Å": 0.79, "largest_move_of_a_host_atom_Å": 0.58, "the_cell's_moment_μB": 0, "highest_filled_orbital": {"eV": -0.1, "percent_on_the_guest": 0}, "lowest_empty_orbital": {"eV": 6.62, "percent_on_the_guest": 40}}, "-2": {"nearest_atoms_Å": {"O": [2.65, 2.65, 2.65, 2.77, 2.77, 2.78, 2.78, 2.79, 2.8, 2.9, 2.9, 2.91]}, "guest_off_its_site_Å": 0.01, "largest_move_of_a_host_atom_Å": 0.15, "the_cell's_moment_μB": 0, "highest_filled_orbital": {"eV": 1.91, "percent_on_the_guest": 50}, "lowest_empty_orbital": {"eV": 7.08, "percent_on_the_guest": 1}}}}}, "structure": {"host": {"relaxed_in": "r²SCAN", "relaxed_by": "our DFT code", "cell": {"a": 5.369, "c": 13.111}, "sites": [["La", "6a", 0, 0, 0.25], ["Al", "6b", 0, 0, 0], ["O", "18e", 0.47, 0, 0.25]], "starting_structure": "a measured one from the Crystallography Open Database"}, "defect_in_r²SCAN": {"supercell_vectors_Å": [[-5.369, 3.1, 8.74], [-5.369, -3.1, -8.74], [0.0, -6.199, 8.74]], "the_16_nearest_atoms_from_the_guest_by_charge_Å": {"+2": [["O", -0.48, 1.97, -0.15], ["O", -0.53, -1.98, 0.1], ["O", -0.62, 0.47, 1.91], ["O", 1.99, 0.11, 0.56], ["O", -0.51, -0.51, -1.94], ["O", -2.2, 0.01, -0.07], ["Al", -2.01, 1.54, 1.04], ["Al", -1.98, -1.53, -1.15], ["O", 1.96, 0.79, 1.91], ["O", 0.96, -1.7, 2.31], ["O", 1.05, 1.65, -2.34], ["Al", 0.67, -0.09, 3.2], ["O", 2.16, -0.88, -2.31], ["O", 2.14, -2.52, -0.15], ["Al", 0.74, -3.06, 1.05], ["Al", 0.77, 0.04, -3.25]], "+1": [["O", -1.24, 1.41, -0.52], ["O", 0.87, 0.74, 1.59], ["O", -0.26, -1.56, 1.16], ["O", 1.86, -0.35, -0.54], ["O", 1.24, 2.17, -0.69], ["O", -1.82, 0.41, 1.8], ["Al", -0.37, -0.33, 2.73], ["Al", 2.41, 1.28, 0.46], ["O", 1.06, -2.92, -0.75], ["O", -3.12, -0.48, -0.48], ["Al", -0.25, 2.7, -1.69], ["Al", -2.94, 1.15, 0.5], ["O", -0.11, 1.28, -2.94], ["La", -0.35, 2.87, 1.61], ["O", 1.03, -1.24, -2.92], ["O", -1.68, -2.81, -0.74]], "0": [["O", -1.25, 1.42, -0.5], ["O", -0.27, -1.55, 1.17], ["O", 0.87, 0.74, 1.6], ["O", 1.87, -0.36, -0.52], ["O", 1.23, 2.16, -0.68], ["O", -1.82, 0.43, 1.83], ["Al", 2.41, 1.29, 0.49], ["Al", -0.36, -0.31, 2.74], ["Al", -0.26, 2.7, -1.68], ["O", 1.06, -2.92, -0.74], ["O", -0.13, 1.28, -2.93], ["O", -3.13, -0.49, -0.44], ["Al", -2.95, 1.14, 0.51], ["O", 1.02, -1.24, -2.9], ["La", -0.35, 2.87, 1.64], ["O", -1.68, -2.84, -0.73]], "-2": [["O", 2.65, 0.0, 0.0], ["O", -1.32, 2.29, -0.01], ["O", -1.33, -2.3, 0.0], ["O", 0.14, -1.6, 2.25], ["O", -1.45, 0.68, 2.25], ["O", 1.32, 0.93, 2.25], ["O", -1.45, -0.67, -2.26], ["O", 1.32, -0.91, -2.26], ["O", 0.14, 1.61, -2.26], ["O", 1.44, -2.5, -0.01], ["O", -2.89, 0.0, 0.0], ["O", 1.45, 2.51, -0.01], ["Al", 0.0, 0.0, 3.25], ["Al", 0.0, 0.0, -3.26], ["Al", -2.66, 1.54, 1.08], ["Al", 0.0, -3.08, 1.08]]}}}, "notes": {"on all the methods": ["Charges from +2 to −2 were calculated, in a supercell of 80 atoms whose images lie 10.7 Å apart. There, at one mean-value k-point, away from Γ, VASP relaxed 72 defect structures with PBEsol, and then, with r²SCAN, the best at each charge that the defect held. A relaxation stops, often at its first step in the second functional, once it is predicted to gain under 4 meV more in the first or 8 meV in the second (16 after its first step), and that gain is counted. One that runs out of steps may have up to 50 meV left. The size correction (after Kumagai and Oba) uses a static permittivity of 26 to 29 by axis. Of the structures in PBEsol, 40 began from random distortions, at charges of +2, 0, −1 and −2, and twelve of these came to no usable end. Where PBEsol left other forms near the best there, the lowest few were relaxed in r²SCAN too. Last, five in PBEsol began from the best structure of a nearby charge. That stage, with its finds carried to nearby charges, lowered the first supercell's own state by 0.06 eV at −1.", "With r²SCAN, VASP also ran the states that are stable or nearly so in a larger supercell, of 200 atoms whose images lie 14.2 Å apart, but not every run there finished and came to rest. So they all keep the first cell's energies.", "Much of the conduction-band bottom lies on La, whose 4f levels r²SCAN misplaces, so the defect's levels are less sure than usual.", "The search didn't go past a charge of +2, at which two O are bonded to each other. Such a state can often take a further hole, so a higher charge may be stable.", "An electron that might trap itself beside it wasn't sought.", "This Ga has no valence electron left to give once the defect's charge is 0, so at +2 the further holes are on the host's atoms.", "Only the nearest neighbours are listed, so longer bonds may be left out.", "Every value leaves out spin–orbit coupling, which in r²SCAN hardly changes the host's gap.", "The host was relaxed with its symmetry kept. On a coarser k-mesh that both codes took, VASP's gap with the supercell's PAW files differs from our DFT code's in HSE06 by +0.005 eV (+0.1%), and in DD-RSH-CAM by +0.012 eV (+0.2%).", "DD-RSH-CAM's share of exact exchange comes from the electronic permittivity in r²SCAN, and wasn't made self-consistent. Fitted to the screening in the random-phase approximation on r²SCAN's bands, its inverse range is 1.53 Å⁻¹.", "The search can still miss a lower structure. In 91 settled defects of a random sample, twelve further random starting structures at each charge that they held lowered the least energy at some Fermi level by over 0.1 eV in 11, in r²SCAN's first supercell. The median of those falls was 0.4 eV (17% of the gap), and the largest 1.9 eV. Counting unstable charges too, 27 of 424 states fell by over 0.1 eV. This record's values include no such further random structures.", "At a charge of −1, the stage with random starts replaced the search's earlier state, for a gain of under 0.5 eV. That earlier state didn't go on to any larger supercell or hybrid, where it could be the lower. ", "To scale any error here, 0.1 eV is 1.9% of this crystal's gap in HSE06. The tests and other runs of ours that the methods' notes cite mostly used earlier builds of the programs."], "on r²SCAN": ["Aligned by the mean electrostatic potential, HSE06's valence-band top lies 0.78 eV below r²SCAN's, and its conduction-band bottom 0.14 eV above r²SCAN's, whose gap is 4.39 eV with the supercell's settings. Unless it is said below, a deep level stays put while those edges move, so its depth changes by that edge's shift.", "The level (+2/+1) isn't settled, since if the localised hole comes out too deep, it comes out too near the valence band. The crossing (+2/0) doesn't depend on that, and lies 0.45 eV above the valence-band top. At the level (+1/0) the hole is localised on a single O (one with 2 Al and 3 La neighbours). Its energy is taken from the orbital that it empties, in the distorted cell with that orbital filled, since r²SCAN would spread it out, and moves with the valence-band top from r²SCAN to HSE06. The level (0/−2) takes more than one electron at once (negative U), and there the charge −1 lies 0.23 eV higher.", "At a charge of 0, it has 6 O at 1.96 to 2.61 Å, where La had 12 O at 2.52 to 2.85 Å (of which 6 O are now 3.19 to 3.47 Å away), and lies 0.7 Å off the site. At a charge of +2, it has 7 O at 2.04 to 2.85 Å, where La had 12 O at 2.52 to 2.85 Å (of which 5 O are now 3.02 to 3.43 Å away), and lies 0.7 Å off the site, and one O atom has moved 1.4 Å towards the defect's site, and two O have formed a bond of 1.51 Å. At a charge of −2, it has 12 O at 2.65 to 2.89 Å, where La had 12 O at 2.52 to 2.85 Å. At a charge of +1 the defect has the localised hole. 58% of its orbital is on one O, with 7% on another O nearby. The first O's 2 bonds to Al, of 1.88 Å, lengthen by 0.06 Å, and its 3 bonds to La, of 2.46 to 2.75 Å, lengthen by between 0.00 and 0.21 Å.", "At a charge of −2 the defect can capture a hole from the valence-band top, which frees 3.02 eV. The atoms then move, by 6.5 amu^½ Å in mass-weighted distance, and give 1.48 eV to phonons, so the emission peaks at 1.55 eV. Of that relaxation, 0.40 eV is the correction for the cell's size, mostly for the ions' polarisation beyond it. The motion and its forces are only those within the cell. Any error in HSE06's gap passes into these energies. So this capture's relaxation probably includes a step from one well to another, which one pair of parabolas doesn't describe, and no phonon energy, Huang–Rhys factor, barrier or width is given. This capture is at the level (−1/−2), 3.02 eV above the valence-band top and 2.29 eV below the conduction-band bottom. That isn't among the levels above, since the state at a charge of −1 misses being stable by 0.23 eV where it comes nearest. In that state, with one unpaired electron and 57% of the atoms' spin on one Ga, it has 6 O at 2.07 to 2.88 Å, where La had 12 O at 2.52 to 2.85 Å (of which 6 O are now 3.01 to 3.38 Å away), and lies 0.7 Å off the site. The hole is taken from its band's edge, though by this method it first traps itself in this crystal, by 0.36 eV, which would lower the zero-phonon line by as much. In our tests of an earlier version of this method in GaN, emission peaks were 0.15 to 0.9 eV too low, or 4 to 26% of its gap.", "By this method a hole also traps itself in the perfect crystal, by 0.36 eV, so no more than the rest of its depth binds it to the defect.", "These numbers aren't settled, and are only for information. Counted from the valence-band top, the runs put the level (+2/+1) at 0.33 eV.", "O₂ is taken as no richer than at 1000 K and 1 bar, and all else is at 0 K. With the Fermi level less than 0.82 eV below the conduction-band bottom its energy is below zero, so it would form until it had pushed the Fermi level back.", "The charge +1 is stable by only 0.12 eV, which is within this method's error, so it may not be stable at all. HSE06 often makes so wide a gap too narrow, by a few tenths of an eV or, in the widest, by over 2 eV, so levels may lie further from one edge or both than is given, and one just inside the true gap may be missed. The edges' error also passes into the formation energies of charged states, and of those with a shallow or localised carrier.", "At a charge of +2, some of the holes are in a bond between the host's own O atoms. In r²SCAN the lowest such bond that we found in the perfect crystal, calculated likewise, has its own level (+2/0) 0.00 eV above the valence-band top.", "The chemical potentials rest on energies at 0 K in r²SCAN, by our DFT code, of the elements, the host and any competing phases, each relaxed within its symmetry and searched for lower magnetic states in small cells. Those phases were picked from lists of known and predicted crystals by earlier calculations and learned potentials' estimates, so one may have been missed. Unmeasured cells that seem to be only the host with a little of the guest weren't counted.", "The formation energy depends only on the difference between the two chemical potentials, and other pairs may give the same.", "Between the charges +2 and 0 this Ga's Bader charge changes by only 0.06 e, so the carriers that make that difference probably lie mostly on the host's atoms."], "on HSE06": ["Our DFT code then relaxed the perfect cell and five of the defect's structures in HSE06, on the same lattice. The perfect cell's atoms moved by up to 0.03 Å, which gained 0.03 eV, and the defect's structures were given the same moves beforehand. The valence-band top and the gap of 5.48 eV are HSE06's by our DFT code for the crystal's own cell, whose atoms were relaxed likewise, but on a k-mesh and with its symmetry kept. That widened the gap by 0.16 eV.", "At each structure's end our DFT code searched for a lower electronic state, with the net spin free. The atoms were held in that search, so it can miss a state that is lower only once they have moved. For the states that count it found none more than 0.03 eV lower.", "As the Fermi level rises through the gap, the defect's charge goes from +2 to 0, then −2. (+2/0) lies 0.49 eV above the valence-band top and 4.98 eV below the conduction-band bottom. It takes more than one electron at once (negative U), and there the charge +1 lies 0.26 eV higher. (0/−2) lies 3.36 eV above the valence-band top and 2.12 eV below the conduction-band bottom. It takes more than one electron at once (negative U), and there the charge −1 lies 0.36 eV higher.", "Counting from the valence-band top, the study from r²SCAN's energies, in HSE06's gap of 5.32 eV on r²SCAN's structure, has (+2/+1) unsettled at 0.33 eV; (+1/0) at 0.56 eV; (0/−2) at 3.25 eV. That study's energy at a charge of +1 isn't plain r²SCAN's, whose self-interaction tends to spread a carrier. The trapped hole's energy is taken from its orbital, as calculated in the same structure without that carrier.", "At a charge of 0, it has 6 O at 1.93 to 2.61 Å, where La had 12 O at 2.49 to 2.87 Å (of which 6 O are now 3.21 to 3.50 Å away), and lies 0.8 Å off the site. At a charge of −2, it has 12 O at 2.64 to 2.92 Å, where La had 12 O at 2.49 to 2.87 Å.", "The defect's own relaxation in HSE06 gained 0.05 eV at +2, 0.04 eV at +1, 0.02 eV at 0, 0.02 eV at −1 and 0.01 eV at −2. With self-interaction taken out, the study in r²SCAN traps a hole 0.56 eV from the valence-band top, at a charge of +1. Methods can differ by half an eV or more on such a carrier, even on one structure.", "The following capture's numbers are only for information, and aren't settled, since one of its two states isn't counted as stable. At a charge of −2 the defect can capture a hole from the valence-band top, which frees 3.00 eV. The atoms then move, by 6.5 amu^½ Å in mass-weighted distance, and give 1.63 eV to phonons, so the emission peaks at 1.37 eV. Of that relaxation, 0.40 eV is the correction for the cell's size, mostly for the ions' polarisation beyond it. The motion and its forces are only those within the cell. Any error in HSE06's gap passes into these energies. So this capture's relaxation probably includes a step from one well to another, which one pair of parabolas doesn't describe, and no phonon energy, Huang–Rhys factor, barrier or width is given. This capture is at the level (−1/−2), 3.00 eV above the valence-band top and 2.48 eV below the conduction-band bottom. That isn't among the levels above, since the state at a charge of −1 misses being stable by 0.36 eV where it comes nearest. In that state, with one unpaired electron and 52% of the atoms' spin on one Ga, it has 5 O at 2.07 to 2.58 Å, where La had 12 O at 2.49 to 2.87 Å (of which 7 O are now 2.90 to 3.37 Å away), and lies 0.7 Å off the site.", "In the study in r²SCAN, the last hole at a charge of +2 is bound hardly more deeply, if at all, than one that traps itself in the perfect crystal, which gains 0.36 eV with its self-interaction avoided. So it may belong or pass to the host, and that charge may not be stable. HSE06 often makes so wide a gap too narrow, by a few tenths of an eV or, in the widest, by over 2 eV, so levels may lie further from one edge or both than is given, and one just inside the true gap may be missed.", "At a charge of +2, some of the holes are in a bond between the host's own O atoms. In HSE06 the lowest such bond that we found in the perfect crystal, calculated likewise, has its own level (+2/0) 0.11 eV above the valence-band top. To move two of the defect's holes into one far away would cost 0.80 eV at +2 (by that bond's energy in the first supercell)."], "on DD-RSH-CAM": ["Our DFT code then relaxed the perfect cell and five of the defect's structures in DD-RSH-CAM, on the same lattice. The perfect cell's atoms moved by up to 0.02 Å, which gained 0.02 eV, and the defect's structures were given the same moves beforehand. The valence-band top and the gap of 6.42 eV are DD-RSH-CAM's by our DFT code for the crystal's own cell, whose atoms were relaxed likewise, but on a k-mesh and with its symmetry kept. That widened the gap by 0.10 eV. DD-RSH-CAM's share of exact exchange falls from 100% at short range to 23% at long range, which is the inverse of the crystal's electronic permittivity, and is half way between at 0.3 Å.", "At each structure's end our DFT code searched for a lower electronic state, with the net spin free. The atoms were held in that search, so it can miss a state that is lower only once they have moved. For the states that count it found none more than 0.03 eV lower.", "As the Fermi level rises through the gap, the defect's charge goes from +2 to 0, then −2. (+2/0) lies 1.26 eV above the valence-band top and 5.16 eV below the conduction-band bottom. It takes more than one electron at once (negative U), and there the charge +1 lies 0.17 eV higher. (0/−2) lies 4.15 eV above the valence-band top and 2.27 eV below the conduction-band bottom. It takes more than one electron at once (negative U), and there the charge −1 lies 0.31 eV higher.", "Counting from the valence-band top, the study from r²SCAN's energies, in HSE06's gap of 5.3 eV, has (+2/+1) unsettled at 0.33 eV; (+1/0) at 0.56 eV; (0/−2) at 3.25 eV. That puts (+1/0) 4.76 eV and (0/−2) 2.07 eV below HSE06's conduction-band bottom. That study's energy at a charge of +1 isn't plain r²SCAN's, whose self-interaction tends to spread a carrier. The trapped hole's energy is taken from its orbital, as calculated in the same structure without that carrier.", "At a charge of 0, it has 6 O at 1.92 to 2.61 Å, where La had 12 O at 2.51 to 2.86 Å (of which 6 O are now 3.22 to 3.55 Å away), and lies 0.8 Å off the site. At a charge of +2, it has 7 O at 2.00 to 2.82 Å, where La had 12 O at 2.51 to 2.86 Å (of which 5 O are now 3.03 to 3.45 Å away), and lies 0.7 Å off the site, and one O atom has moved 1.5 Å towards the defect's site, and two O have formed a bond of 1.45 Å. At a charge of −2, it has 12 O at 2.65 to 2.91 Å, where La had 12 O at 2.51 to 2.86 Å.", "The defect's own relaxation in DD-RSH-CAM gained 0.08 eV at +2, 0.11 eV at +1, 0.04 eV at 0, 0.03 eV at −1 and 0.01 eV at −2. With self-interaction taken out, the study in r²SCAN traps a hole 0.56 eV from the valence-band top, at a charge of +1. Methods can differ by half an eV or more on such a carrier, even on one structure.", "The following capture's numbers are only for information, and aren't settled, since one of its two states isn't counted as stable. At a charge of −2 the defect can capture a hole from the valence-band top, which frees 3.84 eV. The atoms then move, by 6.9 amu^½ Å in mass-weighted distance, and give 1.84 eV to phonons, so the emission peaks at 2.00 eV. Of that relaxation, 0.39 eV is the correction for the cell's size, mostly for the ions' polarisation beyond it. The motion and its forces are only those within the cell. Any error in DD-RSH-CAM's gap passes into these energies. So this capture's relaxation probably includes a step from one well to another, which one pair of parabolas doesn't describe, and no phonon energy, Huang–Rhys factor, barrier or width is given. This capture is at the level (−1/−2), 3.84 eV above the valence-band top and 2.58 eV below the conduction-band bottom. That isn't among the levels above, since the state at a charge of −1 misses being stable by 0.31 eV where it comes nearest. In that state, with one unpaired electron and 53% of the atoms' spin on one Ga, it has 6 O at 2.02 to 2.89 Å, where La had 12 O at 2.51 to 2.86 Å (of which 6 O are now 3.06 to 3.43 Å away), and lies 0.7 Å off the site.", "In the study in r²SCAN, the last hole at a charge of +2 is bound hardly more deeply, if at all, than one that traps itself in the perfect crystal, which gains 0.36 eV with its self-interaction avoided. So it may belong or pass to the host, and that charge may not be stable. In our tests on oxides of Zn, Cd or main-group metals, DD-RSH-CAM's gap was usually wider than the measured one, in nine of them by 0.7 eV on average. So this gap may be too wide, and levels may lie nearer one edge or both than is given.", "At a charge of +2, some of the holes are in a bond between the host's own O atoms. In DD-RSH-CAM the lowest such bond that we found in the perfect crystal, calculated likewise, has its own level (+2/0) 0.89 eV above the valence-band top. To move two of the defect's holes into one far away would cost 0.77 eV at +2 (by that bond's energy in the first supercell)."]}, "run_times": ["HSE06 single point, with a search for lower states, in our DFT code, 2 runs (80 atoms): 240 to 421 s each on 8 vCPUs (AMD EPYC, Intel Xeon).", "HSE06 relaxation, with a search for lower states, in our DFT code, 6 runs (80 atoms): 300 to 4,165 s each on 8 vCPUs (AMD EPYC, Intel Xeon).", "HSE06 band edges of the host in our DFT code (10 atoms): 9 s on 16 vCPUs (AMD EPYC).", "HSE06 relaxation of the host's own cell in our DFT code (10 atoms): 35 s on 8 vCPUs (Intel Xeon).", "HSE06 band edges of the host in our DFT code (10 atoms): 36 s on 8 vCPUs (Intel Xeon).", "DD-RSH-CAM single point, with a search for lower states, in our DFT code, 2 runs (80 atoms): 349 to 818 s each on 8 vCPUs (AMD EPYC, Intel Xeon).", "DD-RSH-CAM relaxation, with a search for lower states, in our DFT code, 6 runs (80 atoms): 354 to 3,236 s each on 8 vCPUs (AMD EPYC, Intel Xeon).", "DD-RSH-CAM band edges of the host in our DFT code (10 atoms): 19 s on 16 vCPUs (AMD EPYC).", "DD-RSH-CAM relaxation of the host's own cell in our DFT code (10 atoms): 54 s on 8 vCPUs (Intel Xeon).", "DD-RSH-CAM band edges of the host in our DFT code (10 atoms): 38 s on 8 vCPUs (AMD EPYC).", "HSE06 single point of a reference in our DFT code, 2 runs (4 atoms): 37 to 67 s each on 8 vCPUs (AMD EPYC).", "r²SCAN single point, with a search for lower states, in our DFT code, 5 runs (80 atoms): 39 to 83 s each on 8 vCPUs (AMD EPYC, Intel Xeon).", "r²SCAN single point of a reference in our DFT code, 2 runs (4 atoms): 4 to 5 s each on 8 vCPUs (AMD EPYC).", "G₀W₀ of the host in our DFT code (10 atoms): 23 s on 16 vCPUs (Intel Xeon).", "G₀W₀ of a doped supercell in our DFT code, 2 runs (80 atoms): 58 to 147 s each on 16 vCPUs (AMD EPYC)."]}